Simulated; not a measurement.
{"formula": "FrCoCl3", "space_group": "P6_3/mmc", "property": "band gap and magnetic moments under pressure", "method": {"name": "r²SCAN+U+rVV10 (U = 2.3 eV on Co), from cells of slightly less and more volume with the shape and atoms relaxed, at 0 K", "program": "dft", "known_error": "In our tests of r²SCAN on nine mostly stiff crystals without moments, the gap's dE/d ln V was on average 1.0 eV from the measured one and its dE/dP 7 meV per GPa, though a soft crystal's error per GPa can be many times that, and those tests say nothing of a magnet's slopes."}, "notes": ["The slopes leave out spin–orbit coupling, which can change them.", "The remaining notes are on the crystal's structure and ground state.", "Nearly all the compounds of Fr from which the hull is built are copies of like elements' compounds, so a missing competing phase is likelier than usual.", "In our tests on five chlorides and bromides, the gap in r²SCAN with a U was up to 1.5 eV too narrow.", "r²SCAN+U+rVV10 can choose the wrong magnetic order, or give one to a crystal that really has none."], "structure": {"cell": {"a": 7.268, "c": 5.97}, "sites": [["Fr", "2c", "1/3", "2/3", 0.25], ["Co", "2a", 0, 0, 0], ["Cl", "6h", 0.8448, 0.6896, 0.25]], "relaxed_in": "r²SCAN+U+rVV10 (U = 2.3 eV on Co)", "starting_structure": "a guess, made by putting other elements into another crystal's structure, with its cell estimated from like compounds, by learned potentials and a fit to DFT's volumes"}, "values": {"gap_slope_with_pressure_meV_per_GPa": -70.0, "gap_slope_with_log_volume_eV": 1.5, "least_direct_gap_slope_with_log_volume_eV": 1.14, "log_moment_slope_with_log_volume": 0.04, "hydrostatic_bulk_modulus_GPa": 21.4}, "ground_state": {"method": "r²SCAN+U+rVV10", "program": "dft", "energy_above_hull_meV_per_atom": 0, "band_gap_eV": 3.03, "band_gap_with_spin_orbit_eV": 3.02, "magnetic_order": "antiferromagnetic"}, "notes_on_the_results": {"notes": ["With 2% less and more volume (steps of 0.02 in ln V), and the shape and atoms relaxed, in the same magnetic order, the pressure changes by +0.45 and −0.40 GPa, which is a bulk modulus of 21.4 GPa. Each 1% of volume changes a by 0.39% and c by 0.22%.", "The r²SCAN+U+rVV10 gap changes by −31 meV when squeezed and by +29 meV when stretched, so dE/d ln V is 1.50 eV and dE/dP is −70.0 meV per GPa.", "The least direct gap changes by −24 meV when squeezed and by +22 meV when stretched, so its dE/d ln V is 1.14 eV and its dE/dP is −53.5 meV per GPa.", "The integral of the spin density's size, which is 0.58 μB per atom, changes by −0.08% when squeezed and by +0.08% when stretched, so d ln m/d ln V is 0.04."]}, "run_times": {"this_property": ["r²SCAN+U+rVV10 relaxation in a fixed cell, 5 runs (10 atoms, 175 k-points, spin-polarised): from 29 s (2 steps) to 71 s (3 steps) on 16 vCPUs, summing to 4.1 min.", "r²SCAN+U+rVV10 single point with band energies, 3 runs (10 atoms, 175 k-points, bands at 35 k-points, spin-polarised): 27 to 31 s each on 16 vCPUs (Intel Xeon), summing to 88 s.", "Together these used 89 vCPU-minutes."]}}